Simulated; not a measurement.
{"material": "amorphous Ge₃₀Se₇₀", "family": "infrared chalcogenide glasses", "design": {"base": "Se", "second": "Ge", "second_percent": 30, "third": null, "third_percent": 0, "fourth": null, "fourth_percent": 0}, "nominal_atomic_percent": {"Ge": 30.0, "Se": 70.0}, "method": "One cell of this glass, which learned potentials quenched from the melt and DFT then relaxed. One cell's values scatter about the glass's. The melts were cooled under a load, which was chosen to bring six trial glasses near their measured densities. So fast a quench leaves more disorder than a real glass has, and the composition may really crystallise or unmix. VASP then calculated the cells in r²SCAN+rVV10 at one k-point, without spin. A cell counts as relaxed if no force is over 0.15 eV/Å. A learned potential proposes how the ions follow a strain or a field, and directions in which it slides are pinned. That can leave one cell's modulus a fifth too high. The moduli are Voigt's averages, an upper bound. Neighbours are counted within 0.4 Å of the sum of their covalent radii but not across four-membered rings, and their means are over the atoms. The mean bond length averages each kind of bond's median. The formation energy is from the elements' crystals and molecules, whose runs had their own cutoff and k-meshes, with no correction. The electrons' responses are plain r²SCAN's. The spectrum is of independent electrons on a finer mesh, with the empty bands raised by HSE06's shift. Tauc's line is fitted where α is 100,000 to 400,000 per cm. The index is at 1550 nm, from that spectrum alone. The index leaves out the defects' absorption, below the Tauc gap or under 0.25 eV in r²SCAN. A nearly gapless cell's index can be a fifth from the others'.", "check_against_measurements": {"summary": "Against measurements on chalcogenide films and glasses, this method's mean error, and its root-mean-square error in a change, were: density 3% low and 4% (32 cases, and 1 with no value); Young's modulus 14% low and 20% (32 cases); index 7% high and 11% (18 cases); dielectric constant κ 4% high and 24% (8 cases, and 2 with no value); Tauc gap 22% low and 29% (27 cases). Over amorphous materials of all sorts, they were 1% high and 2% for 50 bond lengths, and 1% high and 13% for 53 coordination numbers. Between like materials the Tauc gap did no better than predicting no change. There were too few cases to judge dielectric constant κ. No formation energy or thermal conductivity was compared.", "properties": {"density": {"bar": "met", "least_change_taken_as_resolved": "10%"}, "Young's modulus": {"bar": "missed, with an error in a change of 20%, against a bar of 13% and 44% for predicting no change", "least_change_taken_as_resolved": "22%"}, "refractive index": {"bar": "missed, with an error in a change of 11%, against a bar of 3.5% and 22% for predicting no change", "least_change_taken_as_resolved": "13%"}, "mean bond length": {"bar": "missed, with an error in a change of 2.7% among films, against a bar of 2% and 22% for predicting no change", "least_change_taken_as_resolved": "4%"}, "mean coordination number": {"bar": "missed, with an error in a change of 13% (15% among films), against a bar of 10% and 69% for predicting no change", "least_change_taken_as_resolved": "17%"}}, "failed": {"Tauc gap, between like materials": "an error in a change of 29%, against a bar of 9% and 24% for predicting no change"}}, "atoms_in_the_cell": {"Ge": 30, "Se": 70}, "density_g_per_cm3": 3.965, "youngs_modulus_gpa": 11.97, "mean_coordination": 2.6, "mean_bond_length_angstrom": 2.376, "formation_energy_ev_per_atom": -0.185, "static_dielectric_constant": 6.834, "refractive_index": 2.328, "tauc_gap_ev": 1.324, "bulk_modulus_gpa": 9.985, "shear_modulus_gpa": 4.603, "electronic_dielectric_constant": 5.342, "hse06_gap_between_levels_at_gamma_ev": 2.097, "failures": [], "structure_from_the_learned_potential": {"cubic_cell_side_angstrom": 14.728, "positions_angstrom": {"Ge": [[13.998, 12.82, 8.266], [12.391, 0.823, 13.93], [5.827, 9.188, 10.035], [5.623, 14.324, 2.006], [1.811, 7.483, 13.734], [4.012, 10.115, 13.013], [12.115, 10.091, 9.467], [10.589, 1.186, 11.662], [8.61, 8.42, 0.234], [7.441, 12.25, 6.018], [3.04, 1.824, 7.569], [14.229, 10.703, 2.644], [4.827, 12.664, 14.469], [4.993, 4.458, 3.574], [12.681, 12.859, 11.577], [7.488, 2.959, 12.262], [8.48, 4.948, 4.916], [2.771, 5.294, 1.674], [10.36, 1.976, 5.908], [1.66, 4.574, 13.248], [0.571, 14.2, 5.924], [2.725, 7.649, 8.685], [8.519, 9.443, 8.559], [2.194, 4.704, 9.695], [11.387, 3.896, 3.026], [7.904, 5.608, 13.867], [11.815, 5.254, 6.392], [5.515, 1.032, 10.0], [11.027, 10.209, 1.497], [14.258, 8.112, 7.241]], "Se": [[9.273, 8.981, 2.428], [13.291, 6.066, 8.047], [5.804, 1.264, 12.36], [1.35, 3.479, 7.842], [3.322, 0.296, 9.407], [8.372, 3.344, 14.429], [10.24, 14.467, 6.662], [9.73, 6.43, 6.287], [3.716, 14.583, 0.587], [3.523, 6.012, 13.015], [7.202, 14.39, 8.991], [10.173, 11.686, 14.568], [9.005, 2.447, 10.477], [5.22, 2.638, 7.029], [6.333, 5.958, 4.86], [9.273, 4.901, 2.683], [2.131, 7.58, 1.37], [1.006, 12.062, 6.844], [11.869, 11.812, 7.866], [1.869, 3.084, 11.441], [6.695, 7.095, 0.579], [14.284, 10.083, 0.347], [12.501, 8.581, 0.56], [12.343, 3.868, 0.858], [11.819, 10.66, 11.739], [3.728, 9.8, 9.081], [4.687, 13.077, 3.846], [10.579, 8.332, 9.09], [14.479, 8.611, 3.774], [5.019, 2.119, 4.014], [11.685, 3.128, 7.465], [12.073, 11.609, 3.072], [11.305, 1.646, 3.766], [14.392, 9.471, 9.186], [8.161, 2.819, 5.881], [4.216, 5.831, 8.975], [8.866, 13.758, 4.87], [11.009, 14.028, 10.312], [12.905, 5.195, 4.3], [9.948, 6.826, 13.784], [5.816, 13.156, 7.5], [8.953, 10.436, 6.455], [12.933, 9.026, 5.502], [1.776, 7.892, 6.505], [14.337, 14.078, 3.736], [10.034, 0.489, 13.867], [1.023, 6.732, 10.106], [1.514, 3.561, 0.653], [7.004, 13.062, 0.588], [6.782, 5.183, 11.804], [6.213, 11.344, 4.198], [2.433, 0.847, 5.498], [13.367, 1.765, 1.115], [0.051, 12.873, 10.492], [8.418, 10.383, 13.628], [4.148, 10.55, 0.607], [1.079, 12.484, 2.849], [13.42, 13.436, 13.768], [5.005, 4.632, 1.216], [5.651, 8.523, 12.32], [6.84, 1.49, 2.672], [2.761, 5.098, 4.04], [7.447, 10.928, 10.041], [5.732, 3.259, 9.238], [4.482, 12.285, 12.153], [1.809, 9.472, 12.457], [13.794, 0.339, 7.506], [12.655, 2.276, 12.083], [14.606, 6.193, 13.243], [6.985, 7.618, 8.678]]}}, "structure_relaxed_by_dft": {"cubic_cell_side_angstrom": 14.779, "positions_angstrom": {"Ge": [[14.011, 12.879, 8.322], [12.379, 0.815, 13.993], [5.838, 9.215, 10.077], [5.708, 14.416, 1.941], [1.836, 7.527, 13.783], [4.053, 10.114, 13.048], [12.13, 10.144, 9.501], [10.593, 1.192, 11.691], [8.608, 8.445, 0.285], [7.425, 12.353, 6.063], [3.073, 1.796, 7.655], [14.266, 10.721, 2.698], [4.876, 12.683, 14.512], [5.022, 4.386, 3.558], [12.676, 12.907, 11.613], [7.544, 2.98, 12.296], [8.512, 4.941, 4.915], [2.835, 5.31, 1.632], [10.412, 1.994, 5.881], [1.629, 4.61, 13.295], [0.549, 14.263, 5.965], [2.716, 7.7, 8.727], [8.537, 9.518, 8.589], [2.224, 4.739, 9.739], [11.407, 3.9, 3.005], [7.913, 5.624, 13.945], [11.835, 5.322, 6.358], [5.565, 1.036, 10.06], [11.089, 10.204, 1.512], [14.291, 8.147, 7.284]], "Se": [[9.367, 8.938, 2.464], [13.352, 6.068, 8.021], [5.902, 1.249, 12.419], [1.406, 3.474, 7.891], [3.363, 0.286, 9.513], [8.442, 3.353, 14.463], [10.354, 14.513, 6.594], [9.73, 6.47, 6.268], [3.782, 14.642, 0.53], [3.523, 6.013, 13.064], [7.241, 14.486, 8.995], [10.194, 11.727, 14.708], [9.045, 2.482, 10.489], [5.238, 2.614, 7.082], [6.346, 5.903, 4.838], [9.285, 4.893, 2.671], [2.228, 7.61, 1.366], [0.935, 12.097, 6.859], [11.879, 11.883, 7.923], [1.834, 3.121, 11.484], [6.699, 7.089, 0.632], [14.368, 10.102, 0.392], [12.582, 8.591, 0.578], [12.409, 3.887, 0.849], [11.804, 10.705, 11.774], [3.747, 9.851, 9.118], [4.724, 13.188, 3.777], [10.601, 8.392, 9.078], [14.51, 8.62, 3.816], [5.099, 2.057, 4.054], [11.739, 3.181, 7.414], [12.109, 11.636, 3.094], [11.373, 1.656, 3.74], [14.407, 9.517, 9.237], [8.197, 2.8, 5.859], [4.23, 5.89, 9.009], [8.836, 13.857, 4.894], [11.01, 14.087, 10.335], [12.898, 5.258, 4.242], [9.928, 6.875, 13.827], [5.807, 13.2, 7.577], [8.966, 10.56, 6.501], [12.939, 8.99, 5.532], [1.767, 8.03, 6.552], [14.459, 14.162, 3.733], [10.011, 0.477, 13.896], [1.004, 6.742, 10.121], [1.505, 3.59, 0.656], [7.071, 13.059, 0.588], [6.802, 5.195, 11.87], [6.225, 11.457, 4.215], [2.455, 0.818, 5.586], [13.425, 1.788, 1.087], [0.013, 12.921, 10.551], [8.474, 10.413, 13.714], [4.197, 10.555, 0.592], [1.1, 12.469, 2.956], [13.379, 13.46, 13.822], [5.042, 4.507, 1.185], [5.671, 8.503, 12.352], [6.911, 1.539, 2.64], [2.811, 5.112, 4.008], [7.458, 10.967, 10.109], [5.711, 3.27, 9.3], [4.53, 12.283, 12.188], [1.836, 9.512, 12.492], [13.827, 0.352, 7.568], [12.667, 2.266, 12.145], [14.649, 6.266, 13.34], [7.015, 7.674, 8.698]]}}, "run_times": ["melt and quench on a learned NEP in LAMMPS, and an anneal on PET-MAD-S 1.6, 6 runs (100 atoms): 702 to 845 s each on 4 vCPUs (AMD EPYC, Intel Xeon).", "r²SCAN+rVV10 relaxation in VASP, 6 runs (100 atoms): 324 to 1,566 s each on 16 vCPUs (AMD EPYC, Intel Xeon).", "r²SCAN response to a field in VASP, 4 runs (100 atoms): 1,149 to 2,587 s each on 16 vCPUs (AMD EPYC, Intel Xeon).", "r²SCAN+rVV10 force constants in VASP, 4 runs (100 atoms): 496 to 670 s each on 16 vCPUs (AMD EPYC).", "r²SCAN+rVV10 elastic constants in VASP, 6 runs (100 atoms): 757 to 1,183 s each on 16 vCPUs (AMD EPYC, Intel Xeon).", "HSE06 levels in VASP, 4 runs (100 atoms): 161 to 279 s each on 16 vCPUs (AMD EPYC, Intel Xeon).", "r²SCAN optical spectrum in VASP, 4 runs (100 atoms): 405 to 673 s each on 16 vCPUs (AMD EPYC, Intel Xeon)."]}